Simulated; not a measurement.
{"formula": "Na3PaPu2Te6", "space_group": "C2/m", "property": "magnetic ground state among collinear orders", "method": {"name": "r²SCAN+rVV10", "program": "dft", "known_error": "On compounds of Ce, Yb and the actinides in our tests, it told rightly whether a magnet has a net moment or is an antiferromagnet in 29 of 41, and gave moments to 30 of 43 that have no magnetic order."}, "notes": ["The moments are spins alone, and a site's is that within a sphere whose radius is about 0.4 of its atom's shortest bond.", "A label such as Te1 counts that element's sites, in the structure's order.", "The values with spin–orbit coupling rest on a further run, with no atom moved and the spins started along c. All the others leave it out. A small change in an actinide's spin doesn't show that the coupling matters little.", "The polarisation is averaged over about 0.1 eV.", "Few compounds of Pa have been made, so a missing competing phase is likelier than usual.", "A partly filled 5f shell has several states in r²SCAN, and a calculation can end in one that is up to 0.1 eV per atom above the lowest, with another gap and another ranking of the magnetic orders. In our tests, r²SCAN's volumes for metals with moments on uranium, plutonium or americium ran from 6% too small to 15% too large.", "The moments on protactinium and plutonium are the spins alone, without the orbital moment, which opposes the spin and is usually as large or larger. The real moments on protactinium and plutonium, and their order, may be quite different, and in many such metals they vanish. With five 5f electrons plutonium's real moment is about 1 μB at most, and with six it is zero, so a larger spin here doesn't mean a larger real moment.", "r²SCAN+rVV10 can give a metal moments that are too large, or that the real one lacks, and can choose the wrong order."], "caution": "Some of these results are doubtful; see the notes after them.", "values": {"magnetic_order": "ferromagnetic", "kind_of_order_is_decided_in_this_method": true, "net_moment_μB_per_formula_unit": 12.0, "magnetisation_T": 0.36, "site_moments_μB": {"Pa": 1.19, "Pu": 5.21, "Te1": -0.06, "Te2": -0.06}, "spin_polarisation_at_fermi_level_percent": 100, "whole_band_gap_of_the_insulating_spin_eV": 2.24, "with_spin_orbit": {"sizes_of_spin_moments_μB": {"Pa": 1.09, "Pu": 5.02}, "net_spin_moment_μB_per_formula_unit": 11.62}, "without_it_on_the_same_k_points": {"sizes_of_spin_moments_μB": {"Pa": 1.17, "Pu": 5.21}, "net_spin_moment_μB_per_formula_unit": 12.0}, "list_of_orders": [{"order": "parallel spins", "energy_meV_per_magnetic_atom": 0}, {"order": "spins opposed in half of the Pu–Pu pairs at 4.50 Å, 1/3 of the Pa–Pu pairs at 4.51 Å and none of the Pu–Pu pairs at 4.52 Å", "energy_meV_per_magnetic_atom": 7.0}, {"order": "spins opposed in all of the Pu–Pu pairs at 4.50 Å, 1/3 of the Pa–Pu pairs at 4.51 Å and none of the Pu–Pu pairs at 4.52 Å", "energy_meV_per_magnetic_atom": 12.1}, {"order": "Pa opposed to Pu (spins opposed in none of the Pu–Pu pairs at 4.50 Å, all of the Pa–Pu pairs at 4.51 Å and none of the Pu–Pu pairs at 4.52 Å)", "energy_meV_per_magnetic_atom": 19.1}]}, "structure": {"cell": {"a": 7.8, "b": 13.552, "c": 7.834, "beta": 109.5}, "sites": [["Na", "2a", 0, 0, 0], ["Na", "4g", 0, 0.3316, 0], ["Pa", "2d", 0, 0.5, 0.5], ["Pu", "4h", 0, 0.1669, 0.5], ["Te", "4i", 0.2532, 0, 0.7398], ["Te", "8j", 0.2432, 0.337, 0.7412]], "relaxed_in": "r²SCAN+rVV10", "starting_structure": "a calculated one from the Alexandria database"}, "ground_state": {"method": "r²SCAN+rVV10", "program": "dft", "energy_above_hull_meV_per_atom": 0}, "notes_on_the_results": {"notes": ["By their coarse meshes of k-points, the list's energies can be several meV off.", "This is the lowest state found from 17 collinear starts. The list's distances and energies, per Pa or Pu atom, are from rougher runs with fewer k-points, on the structure relaxed from parallel spins. With the two compared states relaxed and with the full k-points, the best other state of short period (spins opposed in all of the Pu–Pu pairs at 4.50 Å, 1/3 of Pa–Pu at 4.51 Å and none of Pu–Pu at 4.52 Å) lies 12.8 meV per Pa or Pu atom higher. An order that turns over less often, as with two layers up and two down, or unevenly, as with one spin in four, lies closer to parallel spins, at +7.3 meV per Pa or Pu atom with the full k-points, but isn't counted as the best other state. The list leaves out further states, from +12.3 up.", "It is a half-metal, with its gap in the minority spin. DFT can miss strong correlation in the 5f bands of protactinium and plutonium, so the real states at the Fermi level may be quite different."]}}